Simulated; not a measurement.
{"material": "amorphous SiO₂/largely crystalline HfO₂ with an oxide layer of 50% Dy and 50% Gd, at 3.6×10¹⁴ cations/cm²", "family": "thinner and thicker dipole layers between amorphous silica and largely crystalline hafnia", "design": {"dopant": "Dy", "codopant": "Gd", "share": 50, "cations": 4}, "added_cations_1e14_per_cm2": {"Dy": 1.81, "Gd": 1.81}, "method": "Learned potentials made this structure. NEP89 quenched the two films, and PET-MAD relaxed them, and then, with every mass set to 25 u, melted the middle of the stack at 5000 K, held it at 3200 K for 4.5 ps, cooled it to 1400 K in 9 ps and then to 100 K, and relaxed it. r²SCAN in VASP at 420 eV (PAW, Γ point, dipole correction) then relaxed it for up to 12 steps, towards 0.12 eV/Å. Atoms tagged 0 stayed where the potentials put them, and those tagged 2 moved as one body. A threshold shift is the vacuum step of a blank, which is the same stack with a layer of HfO₂, less this stack's. The learned potential is poor for open 4f shells, so it melted Y in place of Dy, and only the DFT relaxation tells the two apart. There Dy is trivalent, with its 4f electrons held in the core, so their levels are left out of the gap. The learned potential is poor for open 4f shells, so it melted Y in place of Gd, and only the DFT relaxation tells the two apart. There Gd is trivalent, with its 4f electrons held in the core, so their levels are left out of the gap. Our DFT code has no PAW file of Eu, Gd or Yb with 4f in the core, so VASP calculated these cells. The undoped ones are our DFT code's. The blank's layer has as many cations as this one. What HSE06 adds to the blank is taken from a blank with eight. No cell was tested for whether bonds still join the silica to the hafnia.", "check_against_measurements": {"summary": "At these doses this method failed its check, on La, Al and Y. With 4 cations their shifts from the blank were 0.165 V off (root mean square), where predicting no shift gives 0.166, and with 12 they were 0.37 V off, against 0.29. From the stack with no layer, which wasn't the check's zero, they were 0.05 and 0.20 V off. At both doses the three came out in the measured order, and differences between them were 0.04 and 0.31 V off, against 0.26 and 0.47 for predicting none. The measured values were interpolated or scaled from other doses. The other elements, and the gap, thickness and energy, are unchecked.", "properties": {}}, "limits": "There is no silicon channel, gate metal or fixed charge, and the layer was put at the interface by hand. The potentials have no explicit long-range electrostatics. PET-MAD's energies favour large dipoles more than r²SCAN's do, so it probably exaggerates differences between layers. The slab's free faces can set its gap. The melt's height is fixed by an assumed volume for each oxide, which the added thickness mostly repeats.", "caution": "Some of these results are doubtful; see the notes after them.", "zero_of_the_shifts": "The blank only adds HfO₂ to HfO₂, which should shift nothing, yet its vacuum step lies 0.21 ± 0.05 V from that of the stack with no layer, for an unknown cause. So the zero of these shifts is unsure by about that much, and those from the blank were mostly more negative than the measured ones.", "cells": 127, "threshold_shift_V": {"mean": -0.305, "standard_error": 0.072}, "added_thickness_angstrom": {"mean": 1.305, "standard_error": 0.026}, "slab_gap_r2SCAN_plus_HSE06_opening_eV": {"mean": 5.019, "standard_error": 0.06}, "energy_per_cation_from_crystalline_oxide_eV": {"mean": -0.076, "standard_error": 0.066}, "single_cells_shifts_V": [-2.98, 0.43, 0.18, -0.2, 0.5, -0.65, -0.77, -0.14, -0.86, -1.06, 0.08, -0.06, -0.37, -0.56, 0.67, 1.01, -0.25, -0.82, -0.4, -0.62, -0.93, -1.81, -1.08, 0.85, 0.03, -0.24, -0.05, -1.13, 0.58, -0.78, -0.38, -0.52, -0.43, 0.55, 0.43, -0.6, -0.8, 1.48, -0.17, -0.33, -0.1, 0.49, -1.33, -0.49, 0.03, -0.11, 0.37, -1.21, 1.42, -0.17, -0.66, 1.86, -0.64, 0.29, -1.13, 0.09, -0.88, -0.62, -1.0, -0.71, -1.08, -0.64, 0.63, 0.13, -1.38, 0.66, -2.65, 0.58, -0.17, -0.52, -0.7, 1.01, -0.75, 0.26, -0.4, -0.13, -0.24, -1.65, -0.45, 1.4, 0.63, -0.48, 0.8, 0.12, -2.33, -0.15, -0.67, -0.37, -0.8, 1.17, -0.13, 0.17, 0.97, -0.48, 0.45, 0.43, -0.51, -1.52, -0.8, -0.18, -1.75, 0.06, 0.32, -0.87, -0.1, -0.35, -0.32, -1.39, -0.26, -0.48, -1.57, -2.08, 0.14, -1.15, -0.55, -0.53, -0.73, -0.49, -0.53, -0.26, -0.29, 0.73, -0.07, -0.69, 0.3, -0.22, 0.76], "report": "Means over 127 cells, each ± its standard error. Learned potentials melted, quenched and relaxed them, and r²SCAN relaxed their middles further.\nLeft out: 1 because the gap was under 0.2 eV.\nThreshold shift from the blank: −0.31 ± 0.07 V. Single cells scatter by 0.81 V, with quartiles of −0.72, −0.33 and +0.15 V.\nThat is a dipole of −0.22 ± 0.05 D for each added cation, counted positive where the hafnia's side is positive.\nFrom the stack with no layer, the shift would be −0.09 ± 0.07 V. At this dose that zero came nearer the measurements, on the three elements that were compared.\nFormal ionic charges on the same atoms, with no electronic screening, would give −0.48 ± 0.33 V from the blank.\nMeasured with Dy alone, in other stacks: about −0.25 V from a 1 nm cap, of which an unknown share reached the interface (Van Elshocht et al., Journal of Vacuum Science and Technology B 27, 209, 2009).\nMeasured with Gd alone, in other stacks: about −0.35 V from a cap of unknown dose, though +0.11 V without the gate's silicon overlayer (Caraveo-Frescas et al., Applied Physics Letters, 2012).\nDy: effective coordination number 4.9, with Dy–O bonds of 2.24 Å. Of its oxygens, 48% also bind Si and 64% Hf. Its depths have a standard deviation of 1.8 Å.\nGd: effective coordination number 5.1, with Gd–O bonds of 2.28 Å. Of its oxygens, 53% also bind Si and 61% Hf. Its depths have a standard deviation of 1.6 Å.\nAgainst the stack with no layer, Si–O–Si bridges change by −1.9 ± 0.2 a cell, and oxygens on just one Si by +3.8 ± 0.4. Against the blank, whose HfO₂ itself opens about two bridges, they change by −0.3 ± 0.2 and +0.7 ± 0.4.\nThickness added to the stack with no layer: +1.30 ± 0.03 Å. The melt was held 1.37 Å taller, by an assumed 37.8 Å³ for each added cation with its oxygen, so this thickness mostly repeats an input.\nGap of the whole slab: 5.02 ± 0.06 eV, against 5.13 in the blank. It is r²SCAN's mean of 3.98 eV, plus the 1.04 eV that HSE06 adds in 4 of the cells.\nIn r²SCAN the highest filled state lies 93% on O, with 30% in the two unmelted outer layers. In r²SCAN the lowest empty state lies 69% on Hf, 20% on O, with 62% in the two unmelted outer layers. A state's shares are of its weight inside VASP's PAW spheres, and another division would give other shares.\nEnergy to take in a cation from Dy₂O₃ (space group 206, relaxed in r²SCAN in VASP) and Gd₂O₃ (space group 206, relaxed in r²SCAN in VASP): −0.08 ± 0.07 eV. It includes what the fast quench leaves in the glass.\nThe learned potential is poor for open 4f shells, so it melted Y in place of Dy, and only the DFT relaxation tells the two apart. There Dy is trivalent, with its 4f electrons held in the core, so their levels are left out of the gap.\nThe learned potential is poor for open 4f shells, so it melted Y in place of Gd, and only the DFT relaxation tells the two apart. The undoped ones are our DFT code's.\nThe blank's layer has as many cations as this one. What HSE06 adds to the blank is taken from a blank with eight. No cell was tested for whether bonds still join the silica to the hafnia.\nr²SCAN's root mean square force on the melted atoms was 0.24 eV/Å before it relaxed them. The largest force left in a cell has a median of 0.11 eV/Å, and is at most 3.56.", "notes_on_the_results": {"known_limit": "Where our DFT code holds a lanthanide's 4f shell in the core, it uses pslibrary's PAW files with an added f projector. That projector was set by agreement with VASP, so a repeat in VASP isn't wholly independent. "}, "run_times": ["melt and quench of 2 cells with the learned potential PET-MAD, 64 runs (154 atoms): 1,922 to 4,210 s each on 4 vCPUs (AMD EPYC, Intel Xeon).", "r²SCAN relaxation in VASP, 128 runs (154 atoms): 624 to 10,352 s each on 16 vCPUs (AMD EPYC, Intel Xeon).", "HSE06 single point in VASP, 4 runs (154 atoms): 999 to 1,909 s each on 16 vCPUs (AMD EPYC, Intel Xeon)."]}